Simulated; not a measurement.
{"film": "amorphous InGaZnO₄ of low density (5.53 g/cm³)", "defect": "an added water molecule", "series": "Water molecules in amorphous InGaZnO₄ of low density (5.53 g/cm³), from site to site", "method": "Plane-wave PAW DFT in our DFT code, at the one k-point (¼, ¼, ¼) and at the film's own fixed lattice. r²SCAN found the structures, with the middle of a smooth cutoff at 330 eV in the searches and then at 540 eV. HSE06, DD-PBE0 and HISS are single points at those structures, at 510 eV. DD-PBE0 has 1/ε∞ = 0.292 of exact exchange, by the film's calculated ε∞, and HISS is a double range-separated hybrid. An even number of electrons was relaxed without spin, and then tested for a lower magnetic state in r²SCAN, but not in the hybrids. \"HSE06, relaxed\" is no single point, but has each structure converged again in HSE06. At each charge DFT relaxed starting structures about the site. Where a first round of those gave a form of the wanted sort, with an even number of electrons, a learned potential proposed more. The lowest form of that sort was taken, which needn't be the lowest in the cell. Where hops were searched, it then settled, step by step, into any lower minimum that it reaches with its charge kept, either over less than 0.2 eV or, if that minimum is no hop away, by a way no higher than its lowest hop. The film wasn't annealed about it. Only the neutral molecule was searched, whole or split into two hydroxyls. For those, each H in turn was also tried on every O within 6 Å of the chosen one, so they needn't be neighbours. The first starts lay within about 3.5 Å of the chosen O, and were followed wherever they relaxed to. No dispersion correction was added, which would lower a molecule's energy in the film. Its turning and rattling are treated as harmonic vibrations, which is crude in a wide void. A formation energy counts from the free molecule at rest. The edges are from a 2×2×2 mesh through Γ. Electrons that spread over more than a quarter of the atoms are the band's, and give no value. Atoms' charges and spins, lengths and harmonic wavenumbers are r²SCAN's, the last with all but the defect's own atoms held. A free energy adds the ideal gases, those atoms' modes and an O₂'s spin states, less the chosen O's three modes for each O of the film that those atoms include or replace, and no other change in the film's vibrations or edges. To see whether the glass itself had relaxed, each of r²SCAN's forms was undone and relaxed, which can miss a gain. A form one hop away wasn't, and may include one. It's the end of a hop that was recorded, and others may end lower. In, Ga and Zn count as bonded to O, F or N within 2.65, 2.35 and 2.5 Å, and to Cl within 0.35 more. Two anions are bonded within 2.1 Å, or 2.3 with Cl. A metal's count of O leaves out an added O₂. Its bond to O is broken or made if it passes that length by 0.15 Å on both sides. Coordinates are in Å from the middle of the defect's anions, or from the O that has most of a lone hole, as are a form's distances to the chosen site and to other forms. The film's change leaves out any atom that is added or taken out, with its bonds.", "film's_making": "The film is modelled by 8 cubic, periodic and stoichiometric cells of 168 atoms, with no surface and no hydrogen of their own. A learned potential cooled each from a melt, at 10 K/ps from 1,900 to 700 K, in a swollen box that it then released, which left it less dense, with wider voids. r²SCAN relaxed the cells to zero pressure, though a cube keeps a shear stress of about 1 GPa, and aged them: it put a vacancy (neutral, and +2) or a proton at each O, or a hydride beside each metal atom, relaxed, undid that and relaxed again, and kept any form that was over 0.04 eV lower with no O–O or metal–metal bond. A wider search can still find lower ones. A sputtered or ALD film isn't made so, and its structure may differ.", "known_errors": "At 30 sites of ten such defects in three compositions, r²SCAN's search was repeated with up to twice the starts and other random shakes. Of their 55 forms, 51 kept their energy within 0.05 eV. The other four differed by 0.3 to 0.5 eV (20 to 35% of r²SCAN's mean gap), two each way, so a search can miss a lower form. In cells four times as large, relaxed again in r²SCAN at the lower cutoff and with no new search, 55 formation energies moved by 0.13 eV, and 39 levels by 0.12 (root mean squares; both about 9% of that gap). Those of charged added O, of two holes and of two trapped electrons moved by up to 0.5. At the same structures, 16 r²SCAN levels differed in VASP by 0.04 eV, and 47 formation energies by 0.08 (root mean squares; 3 and 6% of that gap).", "lab_check": "No energy or level of this defect in an amorphous film was compared with a measurement, so those and their trends with composition are unchecked. In crystals, the enthalpies of making Zn(OH)₂, GaOOH and In(OH)₃ from their metals' oxides and water vapour were compared with measured ones, at 298 K and with r²SCAN's harmonic modes. HSE06's were 20% off (0.14 eV for each H₂O; a root mean square), within our bar of 0.2 eV, DD-PBE0's 19%, HISS's 18% and r²SCAN's 6%. HSE06's changes between metals were off by 97% of the measured changes (0.2 eV), which misses our bar of 50%, mostly as it binds GaOOH's water too weakly. The other hybrids' were about as far off, and r²SCAN's by 25%.", "cell": {"atoms": "In24 Ga24 Zn24 O96", "side_Å": 13.19, "film's_density_g/cm³": 5.53}, "site": "cell 8, site 126, an O that was chosen beside its cell's widest void", "cell's_gap_eV": {"r²SCAN": 1.25, "HSE06": 2.37, "DD-PBE0": 3.49, "HISS": 3.29, "HSE06, relaxed": 2.42}, "charges": [{"charge": "0", "starting_structures": "173", "it_is": "two hydroxyls", "its_anions": [{"atom": "O", "its_metals_(and_how_many_O_each_has)": "Ga at 1.97 Å (4 O), Zn at 2.01 Å (4 O)", "Bader_charge_e": -1.25}, {"atom": "O", "its_metals_(and_how_many_O_each_has)": "Ga at 1.90 Å (4 O), Ga at 1.91 Å (4 O)", "Bader_charge_e": -1.29}], "hydrogen": [{"nearest_O_Å": 0.975, "next_O_Å": 2.13, "between_those_O_Å": 3.1, "nearest_O's_metals": "Ga at 1.90 Å (4 O), Ga at 1.91 Å (4 O)", "other_H_Å": 2.283, "Bader_charge_e": 0.63}, {"nearest_O_Å": 0.97, "next_O_Å": 2.62, "between_those_O_Å": 3.48, "nearest_O's_metals": "Ga at 1.97 Å (4 O), Zn at 2.01 Å (4 O)", "other_H_Å": 2.283, "Bader_charge_e": 0.59}], "from_the_chosen_site_Å": 5.05, "film's_change": {"furthest_move": "Zn by 1.95 Å", "move_over_0.5_Å": "3 Zn and 7 O", "bonds_broken": "1 In–O and 5 Zn–O", "bonds_made": "1 In–O and 3 Zn–O"}, "atoms_within_3.5_Å_xyz": "H 0.46 0.37 0.06; O -1.18 -0.99 0.16; O 1.18 0.99 -0.16; H -1.74 -0.23 -0.08; O 2.12 -0.74 1.63; Ga 2.89 0.31 0.34; Ga 1.07 2.88 -0.31; Zn -1.74 -1.74 1.94; O 1.52 -1.67 -2.45; Ga -2.03 -2.56 -0.67; Zn 1.49 0.44 3.08; O -2.48 1.50 -1.89", "its_own_atoms'_wavenumbers_cm⁻¹": [3693, 3571, 1075, 870, 744, 592, 535, 432, 409, 337, 230, 180], "formation_energy_eV": {"r²SCAN": -1.25, "HSE06": -0.85, "DD-PBE0": -0.87, "HISS": -0.91, "HSE06, relaxed": -0.84}, "to_add_for_a_free_energy_eV": {"against": "0.01 bar of H₂O"}, "lowest_form_of_the_other_sort": {"it_is": "a whole molecule", "its_anions": [{"atom": "O", "its_metals_(and_how_many_O_each_has)": "Zn at 2.06 Å (4 O)", "Bader_charge_e": -1.27}], "hydrogen": [{"nearest_O_Å": 0.989, "next_O_Å": 1.72, "between_those_O_Å": 2.65, "nearest_O's_metals": "Zn at 2.06 Å (4 O)", "other_H_Å": 1.597, "Bader_charge_e": 0.63}, {"nearest_O_Å": 0.995, "next_O_Å": 1.75, "between_those_O_Å": 2.74, "nearest_O's_metals": "Zn at 2.06 Å (4 O)", "other_H_Å": 1.597, "Bader_charge_e": 0.63}], "from_the_chosen_site_Å": 2.92, "film's_change": {"furthest_move": "O by 1.16 Å", "move_over_0.5_Å": "1 O and 3 Zn", "bonds_broken": "2 Zn–O", "bonds_made": "1 In–O and 1 Zn–O"}, "atoms_within_3.5_Å_xyz": "O 0.00 0.00 0.00; H -0.20 -0.26 -0.93; H -0.83 -0.15 0.53; Zn 1.53 -1.19 0.72; O -0.65 0.02 -2.57; O -2.23 -0.17 1.58; O 0.89 -2.77 -0.17; Zn 0.14 1.94 -2.27; O 0.18 2.09 2.18; O 1.39 -0.64 2.63; O 3.04 -0.43 -0.24; O -0.43 3.04 -0.76; Ga 0.61 3.06 0.70; Ga 2.95 1.28 -0.89; Ga -2.47 0.19 -2.28; O 2.30 2.48 0.33; In -1.30 0.89 3.08; Zn -3.44 0.49 0.26", "its_own_atoms'_wavenumbers_cm⁻¹": [3246, 3126, 1677, 930, 831, 735, 359, 241, 173], "formation_energy_eV": {"r²SCAN": -0.87, "HSE06": -0.56, "DD-PBE0": -0.58, "HISS": -0.68, "HSE06, relaxed": -0.55}, "to_add_for_a_free_energy_eV": {"against": "0.01 bar of H₂O"}}}], "two_hydroxyls_over_the_whole_molecule_eV": {"r²SCAN": -0.39, "HSE06": -0.29, "DD-PBE0": -0.28, "HISS": -0.22, "HSE06, relaxed": -0.28}, "notes": ["At charge 0, the film doesn't go back once the defect is undone, but in r²SCAN stays 0.17 eV over where it began.", "In the form of the other sort, the film doesn't go back once the defect is undone, but in r²SCAN stays 0.14 eV over where it began."], "note_on_the_runs": "A run of rough relaxations has up to four, with the time of all and the steps of the longest.", "run_times": ["rough r²SCAN relaxations of a search, in our DFT code, 47 runs (168 to 171 atoms): 270 to 2,329 s each on 4 vCPUs (AMD EPYC, Intel Xeon).", "relaxations with a learned potential, and not DFT (171 atoms): 6 s on one shared H100.", "r²SCAN relaxation and single point, in our DFT code, 5 runs (168 to 171 atoms): 220 to 663 s each on 8 vCPUs (AMD EPYC, Intel Xeon).", "single points in HSE06, DD-PBE0, HISS, with the search for lower states, in our DFT code, 2 runs (171 atoms): 43 to 59 s each on one H100.", "HSE06 relaxation and single point, in our DFT code, 2 runs (171 atoms): 24 to 27 s each on one H100.", "r²SCAN force constants by finite differences, in our DFT code, 3 runs (168 to 171 atoms): 422 to 1,328 s each on 8 vCPUs (Intel Xeon).", "the molecule H₂O in each method, with its modes, in our DFT code (3 atoms): 163 s on 8 vCPUs (AMD EPYC).", "rough r²SCAN relaxations of a search, in our DFT code (168 atoms): 42 s on 8 vCPUs (AMD EPYC).", "single points in HSE06, DD-PBE0, HISS, with the search for lower states, in our DFT code (168 atoms): 68 s on one H200.", "HSE06 relaxation and single point, in our DFT code (168 atoms): 33 s on one H200.", "single points in r²SCAN, HSE06, DD-PBE0, HISS, with the search for lower states, in our DFT code (168 atoms): 132 s on one H200.", "single points in HSE06, with the search for lower states, in our DFT code (168 atoms): 52 s on one H200."]}